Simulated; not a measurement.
{"formula": "Ce3MnAlS7", "space_group": "P6_3", "property": "band gap", "method": {"name": "HSE06, without phonons or spin–orbit coupling", "program": "dft", "known_error": "In our tests on 44 magnetic insulators of 3d metals, HSE06 missed the measured gap, mostly an edge of absorption, by 0.7 eV on average, and was usually too wide."}, "notes": ["HSE06's band edges were sought on its k-mesh, at points where the ground state's bands lie at or near their edges, and where its own levels pointed to a narrower gap. So a place that symmetry doesn't fix is usually taken from those bands, and is only rough.", "Excitations within a partly filled d shell can absorb light far below this gap.", "Coordinates of k are in the reciprocal axes of the conventional cell.", "The remaining notes are on the crystal's structure and ground state.", "r²SCAN leaves the 4f electron of trivalent Ce at the Fermi level, which can make an insulator a metal. A partly filled 4f shell has several states in r²SCAN, and a calculation can end in one that is up to 0.1 eV per atom above the lowest.", "r²SCAN can choose the wrong magnetic order, or give one to a crystal that really has none."], "values": {"band_gap_eV": 3.04, "gap_type": "indirect", "valence_top_at": "near k = (0, 0, 0.41)", "conduction_bottom_at": "L", "least_direct_gap_eV": 3.11, "least_direct_gap_at": "L"}, "structure": {"cell": {"a": 10.122, "c": 6.081}, "sites": [["Ce", "6c", 0.1423, 0.3756, 0], ["Mn", "2a", 0, 0, 0.2905], ["Al", "2b", "1/3", "2/3", 0.4198], ["S", "2b", "1/3", "2/3", 0.7852], ["S", "6c", 0.0911, 0.2353, 0.5498], ["S", "6c", 0.1003, 0.5808, 0.2728]], "relaxed_in": "r²SCAN", "starting_structure": "a calculated one from the Open Quantum Materials Database"}, "ground_state": {"method": "r²SCAN", "program": "dft", "energy_above_hull_meV_per_atom": 0, "band_gap_eV": 0.95, "magnetic_order": "antiferromagnetic"}, "run_times": {"this_property": ["HSE06 single point with band energies (24 atoms, 16 k-points, bands at 3 k-points, spin-polarised): 57 min on 16 vCPUs (Intel Xeon)."]}}